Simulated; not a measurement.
{"formula": "Fr2NiF5", "space_group": "P4/mmm", "property": "Bader charges", "method": {"name": "r²SCAN+U (U = 2.4 eV on Ni), with Bader's analysis of the density", "program": "our DFT code", "known_error": "In our tests on over 100 crystals, our DFT code's and VASP's mean charges of an element differed by 0.01 e in the median, and by about 0.3 e at most, in perchlorates, where our DFT code's match a calculation with all the electrons."}, "notes": ["Sites are numbered by element in the order of the structure's list, and are given only where an element's atoms differ by 0.05 e or more.", "A Bader charge is not an oxidation state: in a salt it's usually smaller, and in an alloy it also counts how the atoms share the space.", "Our own script averages the atoms' charges, and gives any maximum of the density on a bond between two like atoms of a non-metal or metalloid to those atoms.", "The values leave out spin–orbit coupling.", "The remaining notes are on the crystal's structure and ground state.", "Nearly all the compounds of Fr from which the hull is built are copies of like elements' compounds, so a missing competing phase is likelier than usual.", "In our tests on five chlorides and bromides, the gap in r²SCAN with a U was up to 1.5 eV too narrow. We have tested no fluoride, whose gap may be several eV too narrow.", "r²SCAN+U can choose the wrong magnetic order, or give one to a crystal that really has none."], "values": {"mean_charges_e": {"Fr": 0.95, "Ni": 1.72, "F": -0.72}, "charges_of_unlike_sites_e": {"F1": -0.78, "F2": -0.71}, "mean_basin_volumes_Å3": {"Fr": 38.4, "Ni": 7.2, "F": 14.7}}, "structure": {"cell": {"a": 6.543, "c": 4.151}, "sites": [["Fr", "2e", 0, 0.5, 0.5], ["Ni", "1a", 0, 0, 0], ["F", "1b", 0, 0, 0.5], ["F", "4j", 0.1962, 0.1962, 0]], "relaxed_in": "r²SCAN+U (U = 2.4 eV on Ni)", "starting_structure": "a guess, made by putting other elements into another crystal's structure, with its cell estimated from like compounds, by learned potentials and a fit to DFT's volumes"}, "ground_state": {"method": "r²SCAN+U", "program": "our DFT code", "energy_above_hull_meV_per_atom": 0, "magnetic_order": "antiferromagnetic"}, "notes_on_the_results": {"notes": ["The basins leave out 11% of the cell, where the density is under 0.001 electrons per bohr³."]}, "run_times": {"this_property": ["Our DFT code, r²SCAN+U single point with Bader charges (16 atoms, 96 k-points, spin-polarised): 43 s on 4 vCPUs (Intel Xeon)."]}}